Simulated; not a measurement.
{"formula": "Sr2CoWO6", "space_group": "C2/m", "property": "relaxed structure and formation energy", "method": {"name": "r²SCAN+U (U = 2.3 eV on Co and 3 eV on W)", "program": "dft", "known_error": "On oxides and halides with a U in our tests, it missed measured formation enthalpies by 0.03 eV per atom and volumes by 1% on average. Its competing phases and elements may have used any of our builds. Put on one zero, their energies agreed within 0.13 meV per atom in nine of ten, but about one magnetic run in fifty ended in another state."}, "notes": ["The values with spin–orbit coupling rest on a further run, with no atom moved and the spins started along c. All the others leave it out.", "The energies of the metals with a U, and of O₂, F₂ and Cl₂, each have a shift that is fitted to measured formation enthalpies.", "A label such as O1 counts that element's sites, in the structure's order.", "The formation energy is relative to fcc Sr (ferromagnetic in r²SCAN, unlike the real metal; the moments lower that metal by about 8 meV per Sr atom), Co's fitted energy, W's fitted energy and O₂'s fitted energy.", "Its gap is called direct or indirect in the zone of the magnetic cell, which is twice as large as the crystal's primitive cell and folds its bands.", "The formation energy isn't corrected for spin–orbit coupling.", "In our tests on oxides, the gap in r²SCAN with a U missed measured ones by 0.5 eV on average, and was about as often too wide as too narrow.", "r²SCAN+U can choose the wrong magnetic order, or give one to a crystal that really has none.", "With a U, an order of the d orbitals can distort a crystal far more than it really does."], "caution": "Some of these results are doubtful; see the notes after them.", "structure": {"cell": {"a": 9.717, "b": 5.596, "c": 5.647, "beta": 125.52}, "sites": [["Sr", "4i", 0.2512, 0, 0.7556], ["Co", "2a", 0, 0, 0], ["W", "2d", 0, 0.5, 0.5], ["O", "4i", 0.2608, 0, 0.3175], ["O", "8j", 0.03, 0.2595, 0.7683]], "relaxed_in": "r²SCAN+U (U = 2.3 eV on Co and 3 eV on W)", "before_relaxation": {"source": "a calculated one from the Materials Project", "space_group": "Fm-3m", "cell": {"a": 8.046}, "sites": [["Sr", "8c", 0.25, 0.25, 0.25], ["Co", "4a", 0, 0, 0], ["W", "4b", 0.5, 0.5, 0.5], ["O", "24e", 0.2581, 0, 0]]}}, "values": {"formation_energy_eV_per_atom": -2.632, "energy_above_hull_meV_per_atom": 0, "band_gap_eV": 2.5, "gap_is_direct": false, "least_direct_gap_eV": 2.67, "density_g_per_cm3": 6.83, "volume_Å3_per_atom": 12.5, "magnetic_order": "antiferromagnetic", "kind_of_order_is_decided_in_this_method": true, "net_moment_μB_per_formula_unit": 0.0, "band_gap_with_spin_orbit_eV": 2.48, "dimensions_of_bonding": 3, "is_polar": false, "nearest_neighbours_Å": {"W–O": 1.92, "Co–O": 2.09, "Sr–O": 2.53}, "neighbours": {"Sr": "12 O at 2.53 to 3.12 Å [SrO₁₂ cuboctahedron]", "Co": "6 O at 2.09 Å [CoO₆ octahedron]", "W": "6 O at 1.92 Å [WO₆ octahedron]", "O1": "1 W at 1.92 Å, 1 Co at 2.09 Å (W–O–Co 162°) and 4 Sr (1 at 2.53, 2 at 2.82 and 1 at 3.12 Å)", "O2": "1 W at 1.92 Å, 1 Co at 2.09 Å (W–O–Co 166°) and 4 Sr (2 at 2.63 and 2 at 2.99 Å)"}, "shortest_distances_of_other_pairs_Å": {"Sr–Co": 3.42, "Sr–W": 3.42, "Sr–Sr": 3.94, "Co–W": 3.95}, "lowest_mixture_of_other_formulas": [{"formula": "Sr2WO5", "space_group": "C2/m", "share_of_atoms": 0.8, "formation_energy_eV_per_atom": -2.944, "structure_is_from": "our own calculations"}, {"formula": "CoO", "space_group": "P6_3mc", "share_of_atoms": 0.2, "formation_energy_eV_per_atom": -1.233, "structure_is_from": "the Materials Project"}], "energy_above_that_mixture_meV_per_atom": -30}, "measured": ["Measured at an unlisted temperature, in space group P2_1/c: a = 5.613 Å, b = 5.588 Å, c = 9.687 Å and β = 125.37° (Viola et al., Chemistry of Materials 15, 1655, 2003; COD 4002545). The relaxed volume is 0.9% larger. The relaxed crystal is more symmetric than the measured one: its cell's shape differs by strains of up to 0.3%, and its atoms are displaced by up to 0.17 Å. The measured crystal has twice as many atoms in its primitive cell.", "Measured on Sr2CoWO6 (P21/c): volume 12.39 Å³/atom (diffraction)."], "notes_on_the_results": {"notes": ["A learned potential took the relaxation's first steps, and DFT finished it. Its relaxation looked for no distortion of lower symmetry, except any that an order of spins or orbitals brings. A separate calculation of its harmonic phonons, in the same method, gave an imaginary mode. That may mean that the crystal would distort at 0 K, but in a metal or a magnet it can also be only an error of that calculation. These values are for the structure as given.", "The hull is built from a list of measured and predicted phases of these elements, in the same method. Most of those were relaxed by a learned potential and then loosely by DFT, which in a few left the potential's cell as it was. Where a further search of such a phase's structure and magnetic order ended lower and lowers the hull, that result counts.", "The crystal's relaxation began in space group Fm-3m with 10 atoms in the primitive cell, and didn't keep that symmetry.", "Through its 12 O, Sr shares faces with 6 Sr, 4 Co and 4 W, and corners with 12 Sr. Through its 6 O, Co shares faces with 8 Sr, and corners with 6 W. Through its 6 O, W shares faces with 8 Sr, and corners with 6 Co.", "The CoO in the mixture lies 4 meV per atom below its usual form, which is in space group Fm-3m (COD 1533087).", "Another structure of this formula, a measured one (COD 4002545) in space group P2_1/c, lies 1 meV per atom below the crystal, which counts as a tie, and has nearly the same volume.", "Occupations of the d shells' natural orbitals, out of 1 for each spin, with U = 2.3 eV on Co and 3 eV on W: Co, majority 1.00, 0.99 × 4 and minority 0.98 × 2, 0.12 × 2, 0.05; W, 0.40 × 2, 0.36, 0.35 × 2 in both spins.", "The electrons with a U may settle in several states, and this is the lowest that a search found in this cell. The orbitals with a U have less symmetry than the starting structure, and the atoms were free to follow."]}, "run_times": {"relaxation_and_ground_state": ["The learned potential PET-OMat, first guess at the structure, which DFT may not use (10 atoms): 7 s on 4 vCPUs (AMD EPYC).", "r²SCAN+U single point, 3 runs (10 atoms, 4×4×4 k-mesh, spin-polarised): 8 to 10 s each on 4 vCPUs (AMD EPYC), summing to 28 s.", "r²SCAN+U search for the lowest filling of the orbitals, 3 runs (spin-polarised, light settings): from 13 s (20 atoms, 15 k-points) to 60 s (10 atoms, 3×3×3 k-mesh) on 4 vCPUs (AMD EPYC), summing to 1.9 min.", "r²SCAN+U single point, 16 runs: from 7 s (10 atoms, 4×4×4 k-mesh, spin-polarised) to 18 s (20 atoms, 36 k-points, spin-polarised, light settings) on 4 vCPUs (AMD EPYC), summing to 3.1 min.", "r²SCAN+U single point, 5 runs (spin-polarised): from 7 s (20 atoms, 32 k-points, light settings) to 20 s (20 atoms, 192 k-points) on 16 vCPUs (AMD EPYC), summing to 57 s.", "r²SCAN+U relaxation, 3 runs (10 atoms, 4×4×4 k-mesh, spin-polarised): from 12 s (3 steps) to 52 s (10 steps) on 4 vCPUs (AMD EPYC), summing to 77 s.", "r²SCAN+U single point with band energies, 3 runs (20 atoms, 192 k-points, spin-polarised): from 21 s (bands at 10 k-points) to 35 s (bands at 90 k-points) on 16 vCPUs (AMD EPYC), summing to 90 s.", "r²SCAN+U single point with band energies (20 atoms, 24 k-points, bands at 9 k-points, spin-polarised): 16 s on 4 vCPUs (AMD EPYC).", "r²SCAN+U+SOC single point with band energies (20 atoms, 24 k-points, bands at 9 k-points): 83 s on 16 vCPUs (AMD EPYC).", "Together these used 90 vCPU-minutes."]}}